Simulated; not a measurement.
{"formula": "KCdPS4", "space_group": "P2_1/m", "property": "effective masses", "method": {"name": "r²SCAN+rVV10 without spin–orbit coupling or phonons, as the bare bands' conductivity masses, averaged over each edge's carriers at 300 K", "program": "The DFT code and BoltzTraP2 26.3.1", "known_error": "In our tests against HSE06 with spin–orbit coupling, r²SCAN's mean masses were 8% off for the electrons of 12 semiconductors and 13% off for the holes of nine, which were mostly too light."}, "notes": ["A carrier's mass is the harmonic mean over directions.", "The distance to the next band is the least at one k-point, among the states within 0.1 eV of the edge.", "Coordinates of k are in the reciprocal axes of the conventional cell.", "The remaining notes are on the crystal's structure and ground state.", "The gap in r²SCAN+rVV10 is typically 20 to 30% too narrow, by our tests."], "values": {"electron_mass_mₑ": 0.86, "electron_masses_by_direction_mₑ": {"along b": 0.43, "at 14° from [10−1]": 1.1, "at 3° from [101]": 3.8}, "electron_density_of_states_mass_mₑ": 1.4, "effective_density_of_conduction_states_at_300_K_per_cm3": 4.2e+19, "conduction_bottom_at": "Γ", "distance_to_the_next_conduction_band_eV": 0.22, "hole_mass_mₑ": 1.4, "hole_masses_by_direction_mₑ": {"along b": 0.49, "along a": 9.1, "normal to the ab plane": 44}, "hole_density_of_states_mass_mₑ": 4.3, "effective_density_of_valence_states_at_300_K_per_cm3": 2.3e+20, "valence_top_at": "near k = (0.57, 0, −0.32)", "distance_to_the_next_valence_band_eV": 0.01}, "structure": {"cell": {"a": 6.232, "b": 6.679, "c": 8.301, "beta": 107.14}, "sites": [["K", "2e", 0.2595, 0.25, 0.0647], ["Cd", "2e", 0.2296, 0.25, 0.5457], ["P", "2e", 0.7856, 0.25, 0.6744], ["S", "2e", 0.5813, 0.25, 0.433], ["S", "2e", 0.5979, 0.25, 0.8366], ["S", "4f", 0.0017, 0.0088, 0.7145]], "relaxed_in": "r²SCAN+rVV10", "starting_structure": "a calculated one from the Alexandria database"}, "ground_state": {"method": "r²SCAN+rVV10", "program": "dft", "energy_above_hull_meV_per_atom": 7, "magnetic_order": "none"}, "run_times": {"this_property": ["r²SCAN+rVV10 single point with band energies, 5 runs (14 atoms, 30 k-points): from 12 s (bands at 50 k-points) to 37 s (bands at 320 k-points) on 16 vCPUs (Intel Xeon), summing to 2.0 min.", "r²SCAN+rVV10 single point with band energies (14 atoms, 30 k-points, bands at 2 k-points): 15 s on 4 vCPUs (Intel Xeon).", "BoltzTraP2, band interpolation and Boltzmann transport (14 atoms, 7 bands, 555 irreducible k-points): 5 s on 4 vCPUs (AMD EPYC).", "Together these used 34 vCPU-minutes."]}}